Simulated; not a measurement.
{"formula": "CdZnSe2", "space_group": "P-4m2", "property": "self-trapping of a carrier as a small polaron", "of": {"carrier": "hole"}, "method": {"name": "r²SCAN+rVV10 supercell at one k-point, searched from several distortions in PBEsol, with the carrier's self-interaction avoided by taking its energy from an orbital of the distorted, neutral cell and its forces from a run with a twentieth of it", "program": "VASP 6.6.1, with our DFT code for the permittivities", "known_error": "In 34 cases in oxides and halides, of which only three were free holes, it agreed with measurement on whether a carrier traps itself."}, "notes": ["A starting distortion around a single atom was calculated for Se, and for no other element.", "The remaining notes are on the crystal's structure and ground state.", "The gap in r²SCAN+rVV10 is typically 20 to 30% too narrow, by our tests."], "structure": {"cell": {"a": 4.125, "c": 5.939}, "sites": [["Cd", "1a", 0, 0, 0], ["Zn", "1c", 0.5, 0.5, 0.5], ["Se", "2g", 0, 0.5, 0.2739]], "relaxed_in": "r²SCAN+rVV10", "starting_structure": "a calculated one from the Materials Project"}, "values": {"trapping_energy_eV": 0.0}, "ground_state": {"method": "r²SCAN+rVV10", "program": "our DFT code", "energy_above_hull_meV_per_atom": 14, "magnetic_order": "none"}, "notes_on_the_results": {"notes": ["The supercell has 48 atoms, and its images lie 11.0 Å apart. In that cell, at one mean-value k-point, away from Γ, VASP relaxed three starting distortions with PBEsol, in which none bound the hole, and then the likeliest of them with r²SCAN+rVV10. In r²SCAN+rVV10, at that k-point, the undistorted cell's highest filled orbital is 79% on Se, 11% on Cd and 10% on Zn, counting only what lies within spheres about the atoms.", "No self-trapped hole was found. From the likeliest starting structure it spread too far to count as localised in both functionals, even when the forces that it exerts on the atoms were artificially increased. So the trapping energy is given as 0. A large polaron, wider than the cell, isn't ruled out.", "The remaining notes are on the crystal's structure and ground state.", "Another structure of this formula, one built by analogy in space group I-42d, lies 10 meV per atom below the crystal."]}, "run_times": {"this_property": ["Our DFT code, r²SCAN single point, 2 runs (4 atoms): 8 s (96 k-points) and 8 s (392 k-points) on 4 vCPUs (AMD EPYC).", "Our DFT code, r²SCAN single point with band energies, 2 runs (4 atoms, 96 k-points): 6 s (bands at 3 k-points) and 9 s (bands at 78 k-points) on 4 vCPUs (AMD EPYC).", "Our DFT code, r²SCAN DFPT Γ-point phonons, permittivity and Born charges with their ground state (4 atoms, 216 k-points, 1,000-point k-mesh for the density and further k-points of its own for the field's response): 3.3 min on 4 vCPUs (Intel Xeon).", "pydefect, finite-size charge corrections, 2 runs: 3 s each on 4 vCPUs (AMD EPYC)."]}}